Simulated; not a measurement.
{"formula": "FeNi3", "space_group": "Pm-3m", "property": "relaxed structure and ground state", "method": {"name": "B3LYP", "program": "dft", "in_general": "The crystal is relaxed with density functional theory in a plane-wave PAW code, using B3LYP, a hybrid functional that was fitted to molecules, with a fifth of exact exchange, with spin. DFT starts from a learned potential's guess (PET-MAD or PET-OMat) where that lies near the starting structure, and from the starting structure too where the guess goes far. A few collinear magnetic orders are tried wherever a moment survives, and the relaxation keeps the starting symmetry unless such an order lowers it. All this is at 0 K, for perfectly ordered crystals, without zero-point energy, spin–orbit coupling, a Hubbard U or long-range dispersion forces. Here r²SCAN relaxes each crystal first and searches its magnetic orders. B3LYP then relaxes it again on a coarser k-mesh, and its energy is corrected to the usual mesh by the change that r²SCAN shows between the two. In HSE06, where we tested it, that leaves an error of about 2 meV per atom in an insulator, and up to 20 in a metal. Where both functionals give a crystal no moments and a gap of over 0.15 eV, and r²SCAN shows that the coarser mesh displaces its structure, that is corrected in the same way.", "caveats": ["Elemental Ni's magnetic order and energy are in doubt, since its d orbitals have several states. In our tests in HSE06, a ferromagnet of lower symmetry lay 0.05 eV per atom below the cubic one that was compared.", "In a magnetic alloy or element, B3LYP has several states of the d orbitals, and one of lower symmetry may lie below this one. In our tests in HSE06 one did in four of eight such metals, by 0.04 to 0.21 eV per atom. Opposed spins can themselves lower the symmetry and reach such a state, so the difference between the two orders may be off by as much."]}, "notes": ["In a magnetic alloy or element, B3LYP has several states of the d orbitals, and one of lower symmetry may lie below this one. In our tests in HSE06 one did in four of eight such metals, by 0.04 to 0.21 eV per atom. Opposed spins can themselves lower the symmetry and reach such a state, so the difference between the two orders may be off by as much.", "B3LYP began from r²SCAN's result, and ran on a coarser k-mesh. Its energy is corrected to the usual mesh by the change that r²SCAN shows between the two, which in a metal leaves it uncertain by 5 to 20 meV per atom.", "Elemental Ni's magnetic order and energy are in doubt, since its d orbitals have several states. In our tests in HSE06, a ferromagnet of lower symmetry lay 0.05 eV per atom below the cubic one that was compared."], "structure": {"cell": {"a": 3.594}, "sites": [["Fe", "1a", 0, 0, 0], ["Ni", "3c", 0, 0.5, 0.5]], "relaxed_in": "B3LYP", "starting_structure": "a measured one from the Crystallography Open Database", "before_relaxation": {"space_group": "Pm-3m", "cell": {"a": 3.545}, "sites": [["Fe", "1a", 0, 0, 0], ["Ni", "3c", 0, 0.5, 0.5]]}}, "values": {"volume_Å3_per_atom": 11.6, "density_g_per_cm3": 8.3, "formation_energy_eV_per_atom": -0.202, "band_gap_eV": 0.0, "magnetic_order": "ferromagnetic", "net_spin_moment_μB_per_formula_unit": 5.99, "largest_atomic_spin_moment_μB": 3.47}, "measured": ["Measured at an unlisted temperature: a = 3.545 Å (Ahmed and Bevan, Mineralogical Magazine, 1981; COD 9013941). The relaxed volume is 4.2% larger."], "notes_on_the_results": {"notes": ["Relaxed FeNi₃: space group Pm-3m, 4 atoms in the primitive cell, 11.60 Å³ per atom, 8.30 g/cm³", "Neighbours: Fe has 12 Ni at 2.54 Å [cuboctahedron]. Ni has 4 Fe at 2.54 Å and 8 Ni at 2.54 Å [cuboctahedron]. The shortest Fe–Fe distance is 3.59 Å.", "Formation energy: −0.202 eV per atom, from ferromagnetic bcc Fe (space group Im-3m) and ferromagnetic fcc Ni (space group Fm-3m).", "Magnetism: ferromagnetic, with a net moment of 5.99 μB per formula unit (μ₀M = 1.503 T). The moments within atomic spheres, whose radii are about 0.4 of each atom's shortest bond and so grow with it, are Fe 3.47, Ni 0.96 μB. r²SCAN searched the magnetic orders from seven collinear starts, and its best with opposed spins was then relaxed in B3LYP too. In B3LYP that lies 142 meV per Fe or Ni atom above parallel spins, give or take 20 on these k-meshes. In r²SCAN itself, the best order with opposed spins lies 111 meV per Fe or Ni atom above parallel spins.", "r²SCAN had relaxed the crystal to 10.85 Å³ per atom.", "Band gap (B3LYP): none, so it is a metal."]}, "run_times": {"this_calculation": ["r²SCAN single point, 15 runs: from 4 s (4 atoms, 256 k-points, spin-polarised) to 72 s (16 atoms, 256 k-points, spin-polarised, light settings) on 4 vCPUs, summing to 5.2 min.", "r²SCAN relaxation (4 atoms, 864 k-points, spin-polarised, 4 steps): 40 s on 4 vCPUs (Intel Xeon).", "r²SCAN relaxation, 3 runs (spin-polarised): from 34 s to 50 s (both of those: 8 atoms, 432 k-points, 5 steps) on 16 vCPUs (Intel Xeon), summing to 2.0 min.", "B3LYP single point, 2 runs (4 atoms, 864 k-points, spin-polarised): 2.4 to 2.6 min each on 16 vCPUs.", "B3LYP single point, 2 runs (8 atoms, 432 k-points, spin-polarised): 32 to 33 min each on 32 vCPUs (Intel Xeon).", "B3LYP relaxation (4 atoms, 864 k-points, spin-polarised, 6 steps): 6.7 min on 16 vCPUs (AMD EPYC).", "B3LYP relaxation (8 atoms, 432 k-points, spin-polarised, 6 steps): 31 min on 32 vCPUs (Intel Xeon).", "Together these used 55 vCPU-hours."]}}